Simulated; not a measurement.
{"fragment": "CCHCH2CCCH2CH2CO", "formula": "C8H7O", "face": "Ir(211)", "about": "Part of a network of reactions for the thermal atomic layer deposition of Ir on itself. The slab was cut from the crystal at rev-vdW-DF2's lattice (a = 3.859 Å), and is 8.5 Å thick, with its lowest 50% of atoms held. It has (111) terraces three atoms wide, between (100) steps. In rev-vdW-DF2's tests of this slab with Cl, CO and an adatom, a finer k-mesh than the energies' moved an energy of adsorption by up to 0.008 eV (0.4%), a wider cell (where the site was the same) by 0.009 eV (0.5%), and more held layers by 0.02 eV (1.2%), where the percentages are of those energies' mean size.", "method": "Plane-wave PAW DFT. rev-vdW-DF2 made the structures and vibrations, from starts that learned potentials proposed, and r²SCAN+rVV10, optB88-vdW and RPBE are single points on those structures. optB88-vdW is close kin to rev-vdW-DF2, so their agreement shows little, and RPBE has no dispersion, so it binds large fragments too weakly. A star marks what is adsorbed. Each fragment is alone in its cell on a clean face, where a film that grows is crowded and rough. Energies are electronic, with no zero-point energy unless they say so. The slab is Ir72, with its lowest 36 atoms held, in a cell of 1.09 nm² by 25 Å, with a dipole correction. Its k-mesh is 2×2 shifted for structures and 3×3 shifted for energies, which are extrapolated from a Gaussian smearing of 0.2 eV. Each energy had a search for lower electronic states. rev-vdW-DF2's also tested for a magnet, and the other methods have spin only where it found one. Free molecules and solids were relaxed in rev-vdW-DF2 too, in cells and meshes of their own, and each method has one cutoff for them and the slab. Atoms count as bonded within 1.22 times the sum of their covalent radii plus 0.1 Å, and hollows of different stacking aren't told apart. Wavenumbers are with the slab held still, so by the reduced mass the stretch of a bond to one of its atoms is too low, by up to about half where that atom is much the lighter.", "search": "The learned potential PET-MAD relaxed 112 starts, which were made by docking it at random sites. It then tried 96 changes to the lowest. Another learned potential relaxed 144 more starts. DFT relaxed 5 of the proposed structures.", "known_errors": ["Against 9 binding energies of H, O and small molecules on Ru, Rh and Ir, derived from measurements, the mean absolute error was 0.33 eV (29% of the mean size) in rev-vdW-DF2, 0.49 (43%) in r²SCAN+rVV10, 0.33 (29%) in optB88-vdW and 0.29 (25%) in RPBE. In rev-vdW-DF2, all of them were too strong. RPBE's error is mostly that of NH₃ and two alkanes, which it binds too weakly or not at all. In rev-vdW-DF2, 7 differences between them of over 0.2 eV (0.61 on average) were 25% off, and 100% had the right sign. So rev-vdW-DF2 missed our pass mark (0.2 eV and 25%, with differences under 50% off and 85% right in sign). Trends between faces are barely tested. No measured case had a halogen, a precursor or a large ligand, or was on Mo or a compound.", "A random 75 early fragments were searched again, about three times as hard and from another seed. In rev-vdW-DF2 that found a state over 0.1 eV lower (3% of a mean formation energy) in 6 of them, by at most 0.8 eV. The larger ones among them had had about 50 to 65 starts on PET-MAD, where later ones have 112."], "first_starts_that_became_something_else_on_PET-MAD": {"CCHCH2CCCH2CHCO* + H*": 3, "cyclo[C(CCH2CHC)C(O)CH2CH2]*": 1, "cyclo[C(CH2CH2CO)CCH2CHC]*": 1, "cyclo[C(CH2CHC)C(O)CH2CH2C]*": 1, "others": 2}, "formation_energy_eV": {"reaction": "8 CH4(g) + H2O(g) → CCHCH2CCCH2CH2CO* + 13.5 H2(g)", "rev-vdW-DF2": 6.42, "r²SCAN+rVV10": 7.06, "optB88-vdW": 6.59, "RPBE": 9.42, "range": "3.00 eV, 41% of their mean size (0.64 eV without RPBE)", "signs": "agree"}, "in_rev-vdW-DF2": {"bonded": "C to 3 Ir; C to 1 Ir (×2); C to 2 Ir (×2); O to 1 Ir", "bonds_to_the_slab_Å": {"C1–Ir(s)": [1.99, 2.04, 2.14], "C2–Ir(s)": [2.2], "C7–Ir(s)": [2.02, 2.25], "C8–Ir(s)": [2.03, 2.2], "C15–Ir(s)": [1.97], "O16–Ir(s)": [2.16]}, "own_bonds_Å": {"C1–C2": 1.43, "C2–C4": 1.54, "C4–C7": 1.51, "C7–C8": 1.43, "C8–C9": 1.52, "C9–C12": 1.55, "C12–C15": 1.51, "C15–O16": 1.26}, "bader_charge_e": -0.85, "bader_charges_e": {"C1": -0.37, "C2": -0.06, "C4": 0.06, "C7": -0.21, "C8": -0.22, "C9": 0.06, "C12": 0.03, "C15": 0.69, "O16": -1.05}, "work_function_eV": {"clean": 5.53, "with_it": 4.46}, "d_band_centre_of_the_bonded_atoms_when_clean_eV": -2.1, "largest_move_of_a_slab_atom_Å": 0.17, "wavenumbers_cm-1": "64 131 152 172 186 262 318 325 353 377 392 411 477 502 523 580 606 621 654 782 818 864 892 929 950 984 1051 1057 1131 1155 1181 1200 1237 1238 1278 1297 1334 1392 1395 1434 1439 2899 2925 2936 2944 2980 3003 3027", "poses_and_their_eV_above_it_on_the_structures_mesh": [["C to 3 Ir; C to 1 Ir (×2); C to 2 Ir (×2); O to 1 Ir", 0.0], ["C to 3 Ir; C to 1 Ir (×2); C to 2 Ir (×2); O to 1 Ir", 0.14], ["C to 2 Ir (×3); C to 1 Ir; O to 1 Ir", 0.27], ["C to 2 Ir; C to 1 Ir (×3); O to 1 Ir", 0.5]], "structure_Å": "C1 0.00 0.00 0.16; C2 0.60 0.68 1.26; H3 -0.07 1.31 1.86; C4 1.86 0.21 2.00; H5 1.78 -0.87 2.23; H6 1.91 0.74 2.97; C7 3.13 0.44 1.21; C8 4.40 0.96 1.60; C9 4.66 1.58 2.97; H10 4.06 1.05 3.73; H11 5.72 1.44 3.25; C12 4.30 3.08 2.96; H13 5.21 3.69 2.74; H14 3.90 3.43 3.92; C15 3.34 3.39 1.83; O16 2.41 4.23 1.98; Ir(s) -1.35 0.67 -1.23; Ir(s) 0.80 -1.09 -1.31; Ir(s) 1.13 1.63 -0.65; Ir(s) 3.27 -0.25 -0.68; Ir(s) 3.55 2.38 0.15; Ir(s) 5.72 0.60 0.11; Ir(s) 1.44 4.19 0.06"}, "run_times": ["a search for a fragment's poses with the learned potential PET-MAD (88 atoms): 990 s on 16 vCPUs (Intel Xeon).", "relaxations with a learned potential, and not DFT (88 atoms): 36 s on one shared H100.", "rev-vdW-DF2 relaxation of a slab, 6 runs (72 to 88 atoms): 37 to 237 s each on 16 vCPUs (AMD EPYC).", "rev-vdW-DF2 single point on a slab, with a search for lower electronic states, 3 runs (72 to 88 atoms): 23 to 341 s each on 16 vCPUs (AMD EPYC).", "r²SCAN+rVV10 single point on a slab, with a search for lower electronic states, 2 runs (72 to 88 atoms): 120 to 180 s each on 16 vCPUs (AMD EPYC).", "optB88-vdW single point on a slab, with a search for lower electronic states, 2 runs (72 to 88 atoms): 48 to 145 s each on 16 vCPUs (AMD EPYC, Intel Xeon).", "RPBE single point on a slab, with a search for lower electronic states, 2 runs (72 to 88 atoms): 37 s each on 16 vCPUs (AMD EPYC).", "rev-vdW-DF2 force constants of an adsorbate by finite differences in the DFT code, 3 runs (88 atoms): 619 to 1,280 s each on 16 vCPUs (AMD EPYC, Intel Xeon)."]}